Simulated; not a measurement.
{"property": "XPS core-level shifts at a defect", "host": "germanium", "formula": "Ge", "space_group": "Fd-3m", "defect": "Al on a site of Ge next to N on a site of Ge", "symbol": "Al_Ge–N_Ge(0)", "charge": 0, "series": ["Core-level shifts of N in germanium", "Core-level shifts of Al in germanium", "Core-level shifts of the host's atoms around a guest on a site of Ge next to N on a site of Ge in germanium"], "method": "Every value is calculated by DFT, and not measured, in the plane-wave PAW program VASP 6.6.1. The cell has 216 sites, on the measured lattice (at 298 K, doi:10.1107/S0021889875010965), with one mean-value k-point, a cutoff of 410 eV, a finer grid for the density than usual and the PAW files Al_GW, Ge_GW and N. The Ge that gets a hole has Ge_d_GW instead, whose d shell is in the valence, both with the hole and without, but not in the relaxation or the table of atoms. The start is the lowest state of this charge in an earlier search of many sites, shapes and spins, in r²SCAN and HSE06. Its relaxation is in the meta-GGA r²SCAN, as a closed shell. That state's bonds, charges and core levels are used to choose at most three atoms, within 5.5 Å of the defect. On that structure, r²SCAN, the screened hybrid HSE06 and the GGA PBEsol give each one's binding energy as the difference of two total energies (ΔSCF), without and with a whole core hole. Its electron leaves the cell, the valence electrons relax, and the atoms and the other core electrons are held. The hole has no spin, and there is no spin–orbit coupling. Such an energy holds a constant of the PAW file, so only its shift is given, from a reference in the same supercell. Our own code aligns each cell with the perfect one by its far atoms' core levels, and takes out the potential of a charged defect's images, as Kumagai and Oba's point charges (Phys. Rev. B 89, 195205) in the crystal's calculated static permittivity. Bader charges are from critic2, with the smooth valence density summed in the whole density's basins, so they can differ from all-electron ones. The warm-ups start from neutral atoms' density, which in a charged cell draws a harmless warning from VASP's mixer (BRMIX).", "definitions": "A positive shift is to a higher binding energy. It's that between two peaks of one sample, with one Fermi level, in the limit of few defects. A defect that moves the Fermi level also moves all the peaks together, which isn't counted. A charged defect's own potential is counted, with no screening by free carriers or by a nearby defect of the other sign. The initial-state part is from the Kohn–Sham core level in the ground state, and the screening part is the rest, which is negative where the electrons screen the hole better than at the reference. The final state is the one that an SCF with a closed shell reached, and there are no satellites, widths or intensities. Few atoms lie beside a dilute defect, so a shift doesn't show that its peak could be seen. A small v is a vacancy.", "lab_check": "This method missed its lab check, whose mark was a mean miss of 25%. On 36 shifts of a host's atom with one or two known bonds changed, r²SCAN's mean miss was 0.63 eV, or 56% of the measured shifts' mean size (59% in HSE06 and 52% in PBEsol). Of the 34 that were measured at 0.3 eV or more, it gave 33 the right sign and 1 almost no shift, but it gave the smaller shift of Si–H in silicon the wrong sign. All are lines of O, C, Si, Ge or As, so no metal's line was checked, and none was measured at a lone defect in a bulk crystal. They are of the same bond at a surface, at an interface or in a film, where its strain, screening and charge differ. Our shift was too large in 13 of the 14 where our defect was charged (mostly O–H), and too small in 15 of the 22 where it was neutral. On 6 shifts between two forms of a guest, mostly in heavily doped or implanted samples, r²SCAN's mean miss was 2.55 eV (89%), with every sign right. Most of that miss is from two shifts in SiO₂ between forms of opposite charge, which it made about 2.5 times too large.", "known_error": "In our tests in r²SCAN, a cell about twice as large moved 35 shifts at 16 charged defects by a mean 0.02 eV (1.5% of their mean size) and at most 0.08, and 12 shifts at 6 neutral ones by a mean 0.04 eV (6%) and at most 0.15, at a deep defect in silicon. A cutoff of 600 eV with harder PAW files for the light elements moved 20 shifts by a mean 0.01 eV (0.7%). Like atoms' core levels in the perfect cells differ by up to 0.04 eV, and mostly by under 0.01, so a shift of under 0.1 eV means little. Searching 61 defects again, with three times the random moves, found a lower state at 7 of their 183 stable charges (4%).", "notes": ["With one k-point, atoms that should be alike beside a deep defect in silicon can differ in their places and shifts, and the most shifted of them is the one given. This host's narrow gap probably gives it the same error.", "In our tests on a few gas molecules, the frozen core of this PAW file for Al put two Al 2p shifts a mean 0.15 eV (12%) off all-electron ΔSCF's in PySCF."], "lines": [{"line": "N 1s", "atom": "N1", "which": "the defect's own N", "neighbours_in_r²SCAN": "1 Al at 2.01 Å and 3 Ge at 2.11 to 2.12 Å", "Bader_charge_in_r²SCAN_e": -1.56, "against": "the line of N_Ge(-1) in the same crystal", "note": "With the hole the lowest empty level lies only 0.07 eV in r²SCAN above the highest filled one, at this k-point, and the far atoms feel only part of the charge that they do of a hole in the perfect crystal (53% in r²SCAN and 75% in HSE06). So some charge may have fallen towards that hole, or another final state may lie close by, and this shift is less sure.", "shift_eV": {"r²SCAN": 1.29, "HSE06": 1.37}, "no_value": {"PBEsol": "With the core hole, holes spilt into the valence band."}, "agreement_between_methods": "The two methods agree on the sign. They span 0.08 eV, or 6% of their mean size.", "parts_in_r²SCAN_eV": {"initial_state": 1.47, "screening": -0.18}, "alignment_and_images_included_in_r²SCAN_eV": 0.14, "reference_sites_in_r²SCAN": [{"neighbours": "3 Ge at 1.94 to 1.95 Å", "Bader_charge_e": -1.38}]}, {"line": "Al 2p", "atom": "Al2", "which": "the defect's own Al", "neighbours_in_r²SCAN": "1 N at 2.01 Å and 3 Ge at 2.51 to 2.52 Å", "Bader_charge_in_r²SCAN_e": 1.94, "against": "the line of Al_Ge(-1) in the same crystal", "note": "With the hole the lowest empty level lies only 0.07 eV in PBEsol above the highest filled one, at this k-point. So some charge may have fallen towards that hole, or another final state may lie close by, and this shift is less sure.", "shift_eV": {"r²SCAN": 1.2, "HSE06": 1.21, "PBEsol": 1.08}, "agreement_between_methods": "The three methods agree on the sign. They span 0.13 eV, or 11% of their mean size.", "parts_in_r²SCAN_eV": {"initial_state": 1.11, "screening": 0.09}, "alignment_and_images_included_in_r²SCAN_eV": 0.12, "reference_sites_in_r²SCAN": [{"neighbours": "4 Ge at 2.44 to 2.45 Å", "Bader_charge_e": 1.84}]}, {"line": "Ge 2p", "atom": "Ge6", "which": "the Ge whose bonds the defect changes most, or one of several such, which is on or near a site of its own, 2.5 Å from the nearest part of the defect", "neighbours_in_r²SCAN": "3 Ge at 2.44 to 2.48 Å and 1 Al at 2.51 Å", "Bader_charge_in_r²SCAN_e": -0.45, "against": "the line of Ge in the perfect crystal", "shift_eV": {"r²SCAN": -0.38, "HSE06": -0.39}, "no_value": {"PBEsol": "With the core hole, holes spilt into the valence band."}, "agreement_between_methods": "The two methods agree on the sign. They span 0.01 eV, or 3% of their mean size.", "parts_in_r²SCAN_eV": {"initial_state": -0.38, "screening": 0.0}, "alignment_and_images_included_in_r²SCAN_eV": -0.03, "reference_sites_in_r²SCAN": [{"neighbours": "4 Ge at 2.45 Å", "Bader_charge_e": 0.0}]}], "structure_in_r²SCAN": {"shape": "One N lies on a 4-fold site of Ge, with 1 Al at 2.01 Å and 3 Ge at 2.11 to 2.12 Å. One Al lies 0.49 Å from a 4-fold site of Ge, with 1 N at 2.01 Å and 3 Ge at 2.51 to 2.52 Å. Those two atoms are 2.01 Å apart.", "largest_force_eV_per_Å": 0.02, "triplet_above_the_closed_shell_at_this_structure_and_k_point_eV": 0.48, "nearest_and_most_shifted_atoms": {"columns": "atom, x, y and z (Å from the defect's middle), Bader charge (e), and initial-state shift (eV; Al 2p, Ge 2p and N 1s) from its own site in the perfect crystal, or for one of the defect's own atoms from its reference. The initial-state shifts of Ge are rough here, with the d shell frozen, which has moved them by up to 0.6 eV, or more than their size", "rows": ["N1 -0.578 -0.578 -0.583 -1.56 +1.47", "Al2 0.578 0.578 0.583 +1.94 +1.11", "Ge3 -1.781 0.667 -1.784 +0.36 +0.87", "Ge4 0.666 -1.782 -1.784 +0.36 +0.87", "Ge5 -1.784 -1.784 0.668 +0.35 +0.85", "Ge6 2.174 -0.542 2.170 -0.45 -0.41", "Ge7 -0.542 2.175 2.169 -0.45 -0.41", "Ge8 2.173 2.174 -0.537 -0.43 -0.40", "Ge9 -3.315 -0.578 -3.315 -0.01 +0.13", "Ge10 -0.579 -3.315 -3.315 -0.01 +0.13", "Ge11 -3.315 -3.315 -0.577 -0.01 +0.12", "Ge12 2.216 -3.297 -0.506 -0.01 +0.10", "Ge13 -3.297 2.216 -0.506 -0.01 +0.10", "Ge14 2.220 -0.507 -3.300 -0.01 +0.10", "Ge15 -0.508 2.221 -3.301 -0.01 +0.10", "Ge16 -3.295 -0.505 2.217 -0.01 +0.10", "Ge17 3.696 -1.961 0.905 -0.01 -0.15", "Ge18 -1.961 3.697 0.905 -0.01 -0.15"]}, "references": {"Al_Ge(-1)": "One Al lies on a 4-fold site of Ge, with 4 Ge at 2.44 to 2.45 Å.", "N_Ge(-1)": "One N lies 0.86 Å from a 4-fold site of Ge, with 3 Ge at 1.94 to 1.95 Å."}, "primitive_cell_Å": ["0.0000 2.8289 -2.8289", "-2.8285 -2.8288 0.0000", "0.0000 2.8289 2.8289"], "supercell_matrix": [[3, 6, 3], [3, 0, 3], [3, 0, -3]], "nearest_image_Å": 17}, "run_times": ["r²SCAN relaxation in VASP, with core levels and a triplet's single point, 3 runs (216 atoms): 1,289 to 1,896 s each on 16 vCPUs (AMD EPYC).", "r²SCAN relaxation of the perfect cell in VASP, with core levels (216 atoms): 403 s on 16 vCPUs (AMD EPYC).", "r²SCAN single point in VASP, and its Bader charges in critic2, 4 runs (216 atoms): 846 to 966 s each on 16 vCPUs (AMD EPYC).", "r²SCAN single points without a core hole and with each, in VASP, from a semilocal warm-up, 5 runs (216 atoms): 891 to 2,326 s each on 16 vCPUs (AMD EPYC).", "HSE06 single point without a core hole, in VASP, from a semilocal warm-up, 6 runs (216 atoms): 1,335 to 2,746 s each on 16 vCPUs (AMD EPYC, Intel Xeon).", "HSE06 single point with a core hole, in VASP, from a semilocal warm-up, 6 runs (216 atoms): 1,548 to 2,609 s each on 16 vCPUs (AMD EPYC).", "PBEsol single points without a core hole and with each, in VASP, from a semilocal warm-up, 5 runs (216 atoms): 379 to 1,081 s each on 16 vCPUs (AMD EPYC).", "PBEsol single point without a core hole, in VASP, from a semilocal warm-up (216 atoms): 180 s on 16 vCPUs (AMD EPYC)."]}